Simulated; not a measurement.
{"title": "P in place of As, by its depth in GaAs(111)B-2×2", "sort": "surface segregation", "process": "epitaxy on GaAs from the vapour, or its doping, pretreatment or contamination", "equation": "P (deep) + As (shallow) → P (shallow) + As (deep)", "surface": "GaAs(111)B-2×2: one As trimer and one rest atom in each 2×2 unit. It is clean.", "series": [{"series": "surface segregation, as the face changes (dopant: P; its sublattice: anion sites; crystal: GaAs; cover: none)", "what_changes": "the face", "here": "(111)B-2×2"}, {"series": "surface segregation, as the dopant changes (its sublattice: anion sites; crystal: GaAs; face: (111)B-2×2; cover: none)", "what_changes": "the dopant", "here": "P"}, {"series": "surface segregation, as the crystal changes (dopant: P; its sublattice: anion sites; face: (111)B-2×2; cover: none)", "what_changes": "the crystal", "here": "GaAs"}], "method": {"slab": "The slab has 10 atomic layers, and was built at the bulk's r²SCAN+rVV10 lattice constants. Its lowest two layers are held, as is the underside's ending of H on three dangling bonds in four and AsH₃ on the fourth. The top's reconstruction and cover were chosen, and weren't tested against others. The dopant was relaxed from the lattice's sites. No other form, such as an interstitial, was searched for. For this record DFT relaxed all but the 45 held atoms of the slab's 150 (Ga₆₀As₇₁PH₁₈), in a periodic cell of 13.83 by 13.83 Å at 60° (1.66 nm²) that is 32.5 Å high.", "dft": "Plane-wave PAW DFT in our DFT code, with a cutoff of 510 eV (around which the plane waves fade out), a 2×2 mesh of k-points shifted from Γ by 0.5 and 0.5 of a step, Gaussian smearing of 0.02 eV and a dipole correction. Structures were converged on r²SCAN+rVV10's own forces, to 0.03 eV/Å unless a doubt says otherwise, by our optimiser, in which a learned potential only chooses the next point. Each energy is then a single point with a search for lower electronic states, magnetic ones included. The values in HSE06-D3(BJ), rev-vdW-DF2, RPBE and ωB97M-V are such single points on r²SCAN+rVV10's structures, and not those methods' own minima or saddles. RPBE has no dispersion term, so can put a state that dispersion binds, as it does a large adsorbed molecule, far too high.", "search": "Each slab was relaxed by DFT from the built lattice, with no search for rebuilt forms, so a lower form may exist."}, "known_errors": ["This sort of step missed our check against measurements. Against 6 measured segregation enthalpies on Si(001) and Ge(001), r²SCAN+rVV10 was off by 0.29 eV on average (53% of their mean size), and too low in 4. On the same structures the error was 0.30 eV (53%) in HSE06-D3(BJ), 0.26 eV (47%) in rev-vdW-DF2, 0.28 eV (51%) in RPBE. Of 9 differences over 0.3 eV between those cases, r²SCAN+rVV10 had the right sign in 8, and was off by 0.39 eV (72%) on average. The references are all one laboratory's, from growth that may not have reached equilibrium, and no compound was checked.", "On our structures, mostly of non-metals, VASP's single points repeated 133 of r²SCAN+rVV10's barriers to 0.008 eV on average (1% of their mean size), and 159 reaction energies to 0.012 eV (1%). A finer k-mesh moved such values by under 0.01 eV on average (under 1%), and by 0.17 eV at most.", "Segregation energies can depend more on the k-mesh than that average, where the dopant gives a carrier. A dopant can also give its carrier to the surface's own states, and its energy then needn't have levelled off by the deep reference's layer.", "Energies are electronic ones, extrapolated to no smearing, with no zero-point, thermal or entropy terms and no spin–orbit coupling. They hold for this slab and coverage, and the slab's size wasn't varied for this case."], "values": [{"quantity": "segregation energy to an adatom's place", "definition": "The neutral slab's energy with the P atom there, less that with it in the fifth atomic layer, so it's negative where the shallower site is favoured. There is one P atom to 166 Å² of the face, so neither state is the dilute bulk's. Where a layer has several such sites, the lowest counts.", "eV": {"r²SCAN+rVV10": 0.28, "HSE06-D3(BJ)": 0.25, "rev-vdW-DF2": 0.33, "RPBE": 0.35, "ωB97M-V": 0.24}, "agreement": "The slab's 4 methods with dispersion agree on the sign, and span 0.09 eV, or 32% of r²SCAN+rVV10's value. RPBE, without dispersion, has the same sign as r²SCAN+rVV10."}, {"quantity": "segregation energy to the top atomic layer (a site that bears an adatom)", "definition": "As for the value before, at this site.", "eV": {"r²SCAN+rVV10": 0.05, "HSE06-D3(BJ)": 0.04, "rev-vdW-DF2": 0.05, "RPBE": 0.05, "ωB97M-V": 0.05}, "agreement": "The slab's 4 methods with dispersion agree on the sign, and span 0.01 eV. RPBE, without dispersion, has the same sign as r²SCAN+rVV10."}, {"quantity": "segregation energy to the top atomic layer (a threefold site)", "definition": "As for the value before, at this site.", "eV": {"r²SCAN+rVV10": 0.18, "HSE06-D3(BJ)": 0.18, "rev-vdW-DF2": 0.2, "RPBE": 0.18, "ωB97M-V": 0.17}, "agreement": "The slab's 4 methods with dispersion agree on the sign, and span 0.03 eV, or 17% of r²SCAN+rVV10's value. RPBE, without dispersion, has the same sign as r²SCAN+rVV10."}, {"quantity": "segregation energy to the third atomic layer", "definition": "As for the value before, at this site.", "eV": {"r²SCAN+rVV10": -0.08, "HSE06-D3(BJ)": -0.08, "rev-vdW-DF2": -0.07, "RPBE": -0.07, "ωB97M-V": -0.08}, "agreement": "The slab's 4 methods with dispersion agree on the sign, and span 0.01 eV. RPBE, without dispersion, has the same sign as r²SCAN+rVV10."}], "states": {"about": "All of these are r²SCAN+rVV10's, unless a key names another method. An atom's number is its place in the cell, and a bonded neighbour is any atom within about 1.3 times the sum of the covalent radii, which at a saddle can be a mere contact. Bader's charges are left out where their basins were doubtful, and on a slab with covalent bonds between like atoms, where their signs can mislead. Löwdin's are on another scale, and are too positive by the electrons that their orbitals miss, as their mean shows. A slab's gap and edges are those of the whole thin slab at its k-points, surface states and underside included, so they aren't the material's own. Those points omit Γ, so they can overstate even the slab's gap, and serve only to compare states. The dipole is the whole cell's, and is positive where its positive end is on top.", "each": [{"state": "P in an adatom's place", "formula": "Ga₆₀As₇₁PH₁₈", "forms_relaxed_by_dft": 1, "bonded_neighbours_Å": {"P147": "As7 2.34, As146 2.37, As145 2.37"}, "loewdin_charges_e": {"P147": 0.03, "mean of all atoms": 0.03}, "gap_eV": {"r²SCAN+rVV10": 1.7, "HSE06-D3(BJ)": 2.09}, "band_edges_from_the_vacuum_eV": {"r²SCAN+rVV10": {"highest_filled": -5.28, "lowest_empty": -3.58}, "HSE06-D3(BJ)": {"highest_filled": -5.45, "lowest_empty": -3.37}}, "dipole_e_Å": -1.59, "positions_Å": "As7 8.12 5.90 22.68; As145 8.44 2.87 24.99; As146 10.59 4.11 24.99; P147 8.51 5.23 24.89"}, {"state": "P in the top atomic layer (a site that bears an adatom)", "formula": "Ga₆₀As₇₁PH₁₈", "forms_relaxed_by_dft": 1, "bonded_neighbours_Å": {"P7": "As147 2.34, Ga18 2.36, Ga19 2.44, Ga21 2.44"}, "loewdin_charges_e": {"P7": 0.0, "mean of all atoms": 0.03}, "gap_eV": {"r²SCAN+rVV10": 1.72, "HSE06-D3(BJ)": 2.1}, "band_edges_from_the_vacuum_eV": {"r²SCAN+rVV10": {"highest_filled": -5.24, "lowest_empty": -3.52}, "HSE06-D3(BJ)": {"highest_filled": -5.41, "lowest_empty": -3.31}}, "dipole_e_Å": -1.55, "positions_Å": "P7 8.12 5.90 22.65; Ga18 9.20 4.04 21.67; Ga19 5.74 5.83 22.13; Ga21 9.38 7.92 22.12; As147 8.45 5.33 24.89"}, {"state": "P in the top atomic layer (a threefold site)", "formula": "Ga₆₀As₇₁PH₁₈", "forms_relaxed_by_dft": 1, "bonded_neighbours_Å": {"P5": "Ga15 2.33, Ga19 2.33, Ga17 2.33"}, "loewdin_charges_e": {"P5": -0.19, "mean of all atoms": 0.03}, "gap_eV": {"r²SCAN+rVV10": 1.71, "HSE06-D3(BJ)": 2.09}, "band_edges_from_the_vacuum_eV": {"r²SCAN+rVV10": {"highest_filled": -5.25, "lowest_empty": -3.54}, "HSE06-D3(BJ)": {"highest_filled": -5.42, "lowest_empty": -3.33}}, "dipole_e_Å": -1.56, "positions_Å": "P5 4.61 3.99 23.17; Ga15 5.65 2.19 22.13; Ga17 2.53 3.99 22.12; Ga19 5.65 5.80 22.13"}, {"state": "P in the third atomic layer", "formula": "Ga₆₀As₇₁PH₁₈", "forms_relaxed_by_dft": 2, "bonded_neighbours_Å": {"P30": "Ga18 2.30, Ga40 2.37, Ga44 2.37, Ga41 2.37"}, "loewdin_charges_e": {"P30": -0.07, "mean of all atoms": 0.03}, "gap_eV": {"r²SCAN+rVV10": 1.72, "HSE06-D3(BJ)": 2.11}, "band_edges_from_the_vacuum_eV": {"r²SCAN+rVV10": {"highest_filled": -5.25, "lowest_empty": -3.53}, "HSE06-D3(BJ)": {"highest_filled": -5.42, "lowest_empty": -3.32}}, "dipole_e_Å": -1.55, "positions_Å": "Ga18 9.22 3.99 21.62; P30 9.22 3.99 19.33; Ga40 10.37 2.01 18.73; Ga41 6.93 3.99 18.74; Ga44 10.37 5.98 18.73"}, {"state": "P in the fifth atomic layer", "formula": "Ga₆₀As₇₁PH₁₈", "forms_relaxed_by_dft": 2, "bonded_neighbours_Å": {"P53": "Ga65 2.37, Ga41 2.37, Ga64 2.38, Ga67 2.38"}, "loewdin_charges_e": {"P53": -0.07, "mean of all atoms": 0.03}, "gap_eV": {"r²SCAN+rVV10": 1.73, "HSE06-D3(BJ)": 2.11}, "band_edges_from_the_vacuum_eV": {"r²SCAN+rVV10": {"highest_filled": -5.26, "lowest_empty": -3.53}, "HSE06-D3(BJ)": {"highest_filled": -5.43, "lowest_empty": -3.32}}, "dipole_e_Å": -1.56, "positions_Å": "Ga41 6.86 3.99 18.65; P53 6.89 3.99 16.28; Ga64 8.04 2.04 15.53; Ga65 4.67 3.99 15.45; Ga67 8.04 5.95 15.53"}]}, "run_times": ["r²SCAN+rVV10 relaxation in our DFT code, with the learned potential PET-MAD choosing the steps, 7 runs (150 atoms): 188 to 457 s each on 32 vCPUs (AMD EPYC, Intel Xeon).", "r²SCAN+rVV10 single point in our DFT code, with a search for lower electronic states, 7 runs (150 atoms): 278 to 789 s each on 32 vCPUs (AMD EPYC, Intel Xeon).", "rev-vdW-DF2 single point in our DFT code, with a search for lower electronic states, 5 runs (150 atoms): 194 to 566 s each on 32 vCPUs (Intel Xeon).", "RPBE single point in our DFT code, with a search for lower electronic states, 5 runs (150 atoms): 195 to 482 s each on 32 vCPUs (AMD EPYC, Intel Xeon).", "a run of our DFT code that needed more memory, 8 runs (150 atoms): 425 to 2,567 s each on 32 vCPUs (AMD EPYC, Intel Xeon).", "HSE06-D3(BJ) single point in our DFT code, with a search for lower electronic states, 5 runs (150 atoms): 58 to 70 s each on one H100.", "ωB97M-V single point in our DFT code, with a search for lower electronic states, 5 runs (150 atoms): 189 to 207 s each on one H100."]}